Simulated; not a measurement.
{"formula": "K3NaNp2O6", "space_group": "C2/c", "property": "relaxed structure and formation energy", "method": {"name": "r²SCAN+U (U = 1 eV on Np)", "program": "dft", "known_error": "On 18 oxides and halides of Np and Pu in our tests, each left out of the fit of its elements' energies, it missed measured formation enthalpies by 0.04 eV per atom on average, but, partly against estimated enthalpies, it put some halides 0.05 to 0.27 too low."}, "notes": ["A learned potential took the relaxation's first steps, and DFT finished it. No distortion of lower symmetry was looked for, except any that an order of spins or orbitals brings, so the crystal may be unstable against one.", "The values with spin–orbit coupling rest on a further run, with no atom moved and the spins started along c. All the others leave it out.", "The hull is built from a list of measured and predicted phases of these elements, in the same method. Most of those were relaxed by a learned potential and then loosely by DFT, which in a few left the potential's cell as it was.", "The energies of the metals with a U, and of O₂, F₂ and Cl₂, each have a shift that is fitted to measured formation enthalpies.", "A label such as K1 counts that element's sites, in the structure's order.", "The formation energy is relative to bcc K, bcc Na, Np's fitted energy and O₂'s fitted energy.", "Our list of phases has no other structure of this formula, so none was compared.", "The moments on neptunium are the spins alone, without the orbital moment, which opposes the spin and is usually as large or larger. The real moments on neptunium, and their order, may be quite different, or they may vanish.", "Neptunium has no stable isotope, so this crystal is radioactive.", "The formation energy isn't corrected for spin–orbit coupling.", "In our tests on NpO₂ and PuO₂, the gap in r²SCAN+U was 0.9 to 1.4 eV too narrow (against the measured gaps in McCleskey et al., J. Appl. Phys. 113, 013515, 2013).", "With spin–orbit coupling a gap in r²SCAN+U is usually too narrow, so it needn't be nearer the real one than the gap without.", "r²SCAN+U can choose the wrong magnetic order, or give one to a crystal that really has none."], "caution": "Some of these results are doubtful; see the notes after them.", "values": {"formation_energy_eV_per_atom": -2.661, "energy_above_hull_meV_per_atom": 0, "band_gap_eV": 1.96, "gap_is_direct": false, "least_direct_gap_eV": 2.06, "density_g_per_cm3": 5.9, "volume_Å3_per_atom": 16.65, "magnetic_order": "ferromagnetic", "kind_of_order_is_decided_in_this_method": false, "net_moment_μB_per_formula_unit": 6.0, "band_gap_with_spin_orbit_eV": 1.74, "dimensions_of_bonding": 3, "is_polar": false, "nearest_neighbours_Å": {"Np–O": 2.27, "Na–O": 2.54, "K–O": 2.64}, "neighbours": {"K1 and K2": "6 O at 2.64 to 2.88 Å [KO₆ octahedron, angles 74 to 108°]", "Na": "6 O (2 at 2.54, 2 at 2.55 and 2 at 2.56 Å) [NaO₆ octahedron, angles 80 to 100°]", "Np1 and Np2": "6 O at 2.27 to 2.28 Å [NpO₆ octahedron, angles 78 to 95°]", "O1, O2 and O3": "2 Np at 2.27 to 2.28 Å (101 to 102° apart), 1 Na at 2.54 to 2.56 Å and 3 K at 2.64 to 2.88 Å"}, "shortest_distances_of_other_pairs_Å": {"K–K": 3.28, "Np–Np": 3.52, "Na–Np": 3.52, "K–Na": 3.65, "K–Np": 3.7}, "lowest_mixture_of_other_formulas": [{"formula": "K2NpO3", "space_group": "C2/c", "share_of_atoms": 0.75, "formation_energy_eV_per_atom": -2.644, "structure_is_by_analogy": true}, {"formula": "Na2NpO3", "space_group": "C2/m", "share_of_atoms": 0.25, "formation_energy_eV_per_atom": -2.675, "structure_is_from": "Alexandria"}], "energy_above_that_mixture_meV_per_atom": -9}, "structure": {"cell": {"a": 6.106, "b": 10.577, "c": 12.54, "beta": 99.3}, "sites": [["K", "4c", 0.25, 0.25, 0], ["K", "8f", 0.2327, 0.0777, 0.4998], ["Na", "4e", 0, 0.9161, 0.25], ["Np", "4e", 0, 0.2503, 0.25], ["Np", "4e", 0, 0.5831, 0.25], ["O", "8f", 0.0976, 0.4164, 0.1529], ["O", "8f", 0.1518, 0.1001, 0.1544], ["O", "8f", 0.1522, 0.2681, 0.6534]], "relaxed_in": "r²SCAN+U (U = 1 eV on Np)", "before_relaxation": {"source": "a guess, made by putting other elements into another crystal's structure, and relaxing or resizing it with learned potentials", "space_group": "C2/c", "cell": {"a": 6.098, "b": 10.566, "c": 12.561, "beta": 99.35}, "sites": [["K", "4c", 0.25, 0.25, 0], ["K", "8f", 0.2341, 0.0782, 0.4998], ["Na", "4e", 0, 0.9156, 0.25], ["Np", "4e", 0, 0.2501, 0.25], ["Np", "4e", 0, 0.5827, 0.25], ["O", "8f", 0.0991, 0.416, 0.1536], ["O", "8f", 0.1514, 0.0992, 0.1549], ["O", "8f", 0.1517, 0.2678, 0.6541]]}}, "notes_on_the_results": {"notes": ["Through its 6 O, Na shares edges with 6 Np. Through its 6 O, each Np shares edges with 3 Na and 3 Np. That count leaves out K.", "The relaxed crystal is itself among the listed phases, one built by analogy with a form of K₃NaTh₂O₆.", "The magnetic order is undecided, since the lowest states are too close to rank with confidence.", "Occupations of the f shells' natural orbitals, out of 1 for each spin, with U = 1 eV on Np: Np1, majority 0.99 × 3, 0.15, 0.13 × 2, 0.00 and minority 0.11, 0.09 × 2, 0.04, 0.03 × 2, 0.00; Np2, majority 0.99 × 3, 0.15, 0.13 × 2, 0.00 and minority 0.11, 0.09 × 2, 0.04, 0.03 × 2, 0.00. These 5f orbitals are found without spin–orbit coupling, which would mix them, so the real states are combinations of them.", "The electrons with a U may settle in several states, and this is the lowest that a search found in this cell.", "The band gap is indirect, from the zone-boundary point k = (0, 1, 0) to Γ. Both edges of the gap belong to the majority spin. The least direct gap within one spin lies at a point near k = (0.05, 0.24, 0.27). Here k is in the reciprocal axes of the conventional cell."]}, "run_times": {"relaxation_and_ground_state": ["The learned potential PET-OMat, first guess at the structure, which DFT may not use (24 atoms): 11 s on 4 vCPUs (Intel Xeon).", "r²SCAN+U single point, 32 runs (spin-polarised): from 18 s (24 atoms, 30 k-points) to 2.5 min (96 atoms, 8 k-points, light settings) on 16 vCPUs, summing to 34 min.", "r²SCAN+U single point, 3 runs (24 atoms, light settings): from 49 s (12 k-points, spin-polarised) to 4.5 min (30 k-points) on 4 vCPUs (Intel Xeon), summing to 6.2 min.", "r²SCAN+U single point (96 atoms, 24 k-points, spin-polarised): 8.3 min on 32 vCPUs (Intel Xeon).", "r²SCAN+U search for the lowest filling of the orbitals, 2 runs (24 atoms, 9 k-points, spin-polarised, light settings): 39 s to 7.5 min each on 4 vCPUs (Intel Xeon).", "r²SCAN+U relaxation (24 atoms, 30 k-points, spin-polarised, 7 steps): 3.4 min on 16 vCPUs (Intel Xeon).", "r²SCAN+U single point with band energies, 3 runs (24 atoms, spin-polarised): from 39 s (16 k-points, bands at 20 k-points) to 1.9 min (96 k-points, bands at 80 k-points) on 16 vCPUs (Intel Xeon), summing to 4.0 min.", "r²SCAN+U+SOC single point with band energies, 2 runs (24 atoms, 16 k-points): 6.9 min (bands at 20 k-points) and 58 min (with a search for the band edges over many further k-points) on 16 vCPUs (Intel Xeon).", "Together these used 34 vCPU-hours."]}}